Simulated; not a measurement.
{"formula": "LiTa3O8", "space_group": "P2_1/c", "property": "lattice thermal conductivity", "of": {"temperature_K": 300}, "method": {"name": "the phonons' Boltzmann equation with three-phonon, four-phonon and isotope scattering, and wave-like tunnelling between branches, on forces from r²SCAN", "program": "The DFT code, phono3py 4.13 and FourPhonon 1.3, with our own scripts for the force constants", "known_error": "In our test of r²SCAN near 300 K on 44 crystals that are bonded in three dimensions, it lay typically 13% above single crystals' measured values and 50% above polycrystals', and one in ten was off by a factor of 2."}, "notes": ["The crystal is taken as perfectly ordered, and any mixing of its elements on one kind of site, as in a solid solution, would usually lower the conductivity, and greatly if their masses differ widely.", "The conductivity is a mean over directions, for the perfect lattice as it is at 0 K, whether or not that survives to this temperature.", "The force constants were fitted to the forces in 70 randomly displaced supercells, with Born charges found by perturbation theory with r²SCAN.", "The strongest bonds set the cubic forces' share, which says little of a loosely held atom.", "The carriers' medians are weighted by the heat that each mode carries, and that of the free path needn't be the product of the other two. These medians follow whichever modes still carry the heat, so more scattering can raise them.", "Branches are counted from the lowest at each wavevector.", "The phonons' mesh has 105 wavevectors, and a listed mode's share of the heat is that of all its equivalent wavevectors together. The modes nearest Γ also stand for the longer waves that the mesh misses, so their shares, and those of the lowest frequencies, depend on the mesh.", "Tunnelling between branches is in the conductivity, and is left out of the shares of the heat and of the medians.", "An element's sites are numbered in the order in which the structure lists them.", "Wavevectors q are in the reciprocal axes of the conventional cell.", "The values leave out spin–orbit coupling.", "The remaining notes are on the crystal's structure and ground state.", "In a wide-gap oxide of Ti, V, Nb, Ta, Mo or W, the gap in r²SCAN is typically 0 to 15% below the measured edge of absorption, by our tests."], "structure": {"cell": {"a": 7.463, "b": 5.045, "c": 15.269, "beta": 107.26}, "sites": [["Li", "4e", 0.237, 0.2438, 0.0786], ["Ta", "4e", 0.0105, 0.7405, 0.1627], ["Ta", "4e", 0.2517, 0.7431, 0.4225], ["Ta", "4e", 0.498, 0.7387, 0.1666], ["O", "4e", 0.0005, 0.0634, 0.0983], ["O", "4e", 0.0854, 0.5882, 0.7844], ["O", "4e", 0.1477, 0.0652, 0.4513], ["O", "4e", 0.2345, 0.6003, 0.1545], ["O", "4e", 0.2769, 0.085, 0.8455], ["O", "4e", 0.3544, 0.6059, 0.5392], ["O", "4e", 0.4182, 0.0669, 0.2182], ["O", "4e", 0.4605, 0.5785, 0.8985]], "relaxed_in": "r²SCAN", "starting_structure": "a calculated one from the Materials Cloud three-dimensional crystals database, as copied in the data set Massive Atomic Diversity"}, "values": {"conductivity_W_per_m_K": 3.3, "conductivity_by_axis_W_per_m_K": {"a": 3.0, "b": 4.0, "c": 3.0}, "principal_conductivities_W_per_m_K": [2.7, 3.2, 4.0], "isotopically_pure_conductivity_W_per_m_K": 3.3, "conductivity_in_100_nm_grains_W_per_m_K": 2.4, "conductivity_by_axis_within_one_100_nm_grain_W_per_m_K": {"a": 2.3, "b": 3.0, "c": 2.0}, "frequency_below_which_heat_is_carried_in_100_nm_grains_cm-1": {"50%": 58, "90%": 156}, "percent_of_heat_by_the_lowest_three_branches_in_100_nm_grains": 50, "lattice_thermal_diffusivity_mm2_per_s": 1.2, "isochoric_heat_capacity_MJ_per_m3_K": 2.71, "heat_carriers": {"median_free_path_nm": 33, "median_speed_km_per_s": 2.5, "median_lifetime_ps": 10, "percent_of_heat_capacity_that_carries_half_the_heat": 0.51}, "frequency_below_which_heat_is_carried_cm-1": {"50%": 46, "90%": 123}, "percent_of_heat_by_frequency_cm-1": {"0 to 25": 11, "25 to 50": 44, "50 to 75": 20, "75 to 100": 9, "100 to 125": 5, "125 to 150": 3, "150 to 175": 2, "175 to 200": 1, "200 to 225": 0, "over 225": 5}, "percent_of_heat_by_branch": {"1": 32, "2": 21, "3": 10, "4": 5, "5": 7, "6": 2, "7 to 144": 23}, "modes_that_carry_the_most_heat": [{"branch": 1, "at": "q = (0, 0, 1/3)", "equivalent_wavevectors": 2, "frequency_cm-1": 19, "speed_km_per_s": 2.5, "lifetime_ps": 180, "percent_of_heat": 9.2}, {"branch": 1, "at": "q = (0, 1/7, 0)", "equivalent_wavevectors": 2, "frequency_cm-1": 29, "speed_km_per_s": 2.9, "lifetime_ps": 41, "percent_of_heat": 3.8}, {"branch": 1, "at": "q = (1/5, 1/7, −1/3)", "equivalent_wavevectors": 4, "frequency_cm-1": 36, "speed_km_per_s": 2.4, "lifetime_ps": 33, "percent_of_heat": 3.1}, {"branch": 2, "at": "q = (1/5, 0, 0)", "equivalent_wavevectors": 2, "frequency_cm-1": 30, "speed_km_per_s": 3.0, "lifetime_ps": 34, "percent_of_heat": 3.0}, {"branch": 2, "at": "q = (0, 1/7, 1/3)", "equivalent_wavevectors": 4, "frequency_cm-1": 35, "speed_km_per_s": 2.7, "lifetime_ps": 23, "percent_of_heat": 2.9}, {"branch": 1, "at": "q = (0, 1/7, 1/3)", "equivalent_wavevectors": 4, "frequency_cm-1": 33, "speed_km_per_s": 2.6, "lifetime_ps": 23, "percent_of_heat": 2.7}, {"branch": 1, "at": "q = (1/5, 0, −1/3)", "equivalent_wavevectors": 2, "frequency_cm-1": 26, "speed_km_per_s": 2.5, "lifetime_ps": 40, "percent_of_heat": 2.6}, {"branch": 1, "at": "q = (1/5, 0, 0)", "equivalent_wavevectors": 2, "frequency_cm-1": 25, "speed_km_per_s": 2.6, "lifetime_ps": 38, "percent_of_heat": 2.5}], "heat_capacity_weighted_anharmonic_linewidth_percent_of_frequency": 2.7, "cubic_forces_at_classical_thermal_displacements_percent_of_harmonic": 14, "four_phonon_percent_of_heat_carrying_phonons_scattering": 5, "tunnelling_percent_of_conductivity": 17}, "ground_state": {"method": "r²SCAN", "program": "dft", "energy_above_hull_meV_per_atom": 0, "magnetic_order": "none"}, "notes_on_the_results": {"notes": ["The direction of the lowest principal value lies 36° from the normal to b and c.", "The conductivity would be 5% higher without four-phonon scattering, and unchanged in the relaxation-time approximation.", "Our own correction for the longest sound waves, which phono3py's mesh samples poorly, gives 17% of the conductivity.", "The grains' walls are taken to scatter every phonon. The conductivity in grains includes 0.56 W/(m K) of tunnelling, which was calculated again with the walls' scattering added to the modes' widths. The values by axis within one grain include tunnelling.", "Tunnelling isn't calculated again for the mean values without four-phonon scattering and with one isotope of each element, but is held at 0.56 W/(m K).", "By the fitted force constants, the lowest optical mode at Γ is 49 cm⁻¹, moving the atoms mostly along a, with 86% of its kinetic energy on Ta (30% on Ta1 and 30% on Ta3) and 13% on O; and the lowest mode of the waves that double the cell, at q = (0, 0, 1/2), is 28 cm⁻¹, moving the atoms mostly along a, with 82% of its kinetic energy on Ta (28% on Ta3 and 27% on Ta1) and 17% on O. Under 40 cm⁻¹ the fit can be off by tens of cm⁻¹, and can hide a weak instability. A mode can be low because its atoms are heavy, so these shares needn't show which atom is held most loosely.", "A separate calculation of its harmonic spectrum, by frozen waves, found no imaginary mode at its own wavevectors."]}, "run_times": {"this_property": ["Drawing of randomly displaced supercells: 9 s on 4 vCPUs (AMD EPYC).", "r²SCAN single point, 74 runs: from 13 s (144 atoms, 2 k-points) to 1.7 min (240 atoms, 6 k-points) on 16 vCPUs (AMD EPYC), summing to 38 min.", "r²SCAN DFPT permittivity and Born charges with their ground state (48 atoms, 18 k-points, further k-points of its own for the field's response): 46 s on 16 vCPUs (AMD EPYC).", "phono3py and FourPhonon, phonon Boltzmann transport with three-phonon scattering and randomly sampled four-phonon processes, after a fit of force constants to given forces (48 atoms, 105 three-phonon q-points): 25 min on 16 vCPUs (AMD EPYC).", "Together these used 17 vCPU-hours."]}}